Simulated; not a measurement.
{"formula": "CrAs", "space_group": "P6_3/mmc", "property": "barrier to an atom's migration", "of": {"atom": "As", "mechanism": "vacancy", "path": "the easiest"}, "method": {"name": "a search for hops in the learned potential PET-OMat, which gave no path to be calculated in r²SCAN", "program": "UPET 0.3.1 and ASE 3.30", "known_error": "For vacancies in eight pure metals in our tests, plain r²SCAN missed measured barriers by 0.12 eV on average."}, "notes": ["Within one search, any second potential only recalculates the energies, with no atom moved, and its figures aren't given here.", "The remaining notes are on the crystal's structure and ground state.", "r²SCAN can give a metal moments that are too large, or that the real one lacks, and can choose the wrong order.", "r²SCAN's large moments on Cr made several metals' volumes over 5% too large in our tests."], "caution": "Some of these results are doubtful; see the notes after them.", "values": {"barrier_eV": null}, "structure": {"cell": {"a": 3.759, "c": 5.46}, "sites": [["Cr", "2a", 0, 0, 0], ["As", "2c", "1/3", "2/3", 0.25]], "relaxed_in": "r²SCAN", "starting_structure": "a measured one from the Crystallography Open Database"}, "ground_state": {"method": "r²SCAN", "program": "dft", "energy_above_hull_meV_per_atom": 0, "magnetic_order": "antiferromagnetic"}, "notes_on_the_results": {"notes": ["No barrier is given, since the perfect crystal is unstable in the learned potential PET-OMat: relaxed from small random shifts, its atoms end up to 0.2 Å from their sites, and its energy falls by 8 meV per atom, which is too far for the search to follow hops between those sites. That rests on structures that the potential relaxed and DFT didn't.", "The remaining notes are on the crystal's structure and ground state.", "Its volume ends 7% larger than in the measured structure from which it began, which is beyond the usual error.", "The crystal's relaxation began in space group Pnma with 8 atoms in the primitive cell, and ended within 0.03 Å of the higher symmetry of space group P6_3/mmc."]}, "run_times": {"this_property": ["The learned potential PET-OMat, relaxations and nudged elastic bands for a vacancy's hops, unfinished (47 atoms): 15 s on 16 vCPUs (AMD EPYC)."]}}